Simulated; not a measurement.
{"formula": "Pb6Bi2Po2S7", "space_group": "R-3m", "property": "orbital make-up of the electronic states", "method": {"name": "r²SCAN+rVV10, with Löwdin's projections of the states", "program": "our DFT code", "known_error": "In our tests on 61 crystals, our DFT code and VASP agreed within 0.05 eV on a centre and 1 point on a share nine times in ten, but another choice of orbitals often changes a share by 10 to 60% of itself, and typically moves a centre by 0.1 eV, or by 0.3 for an early metal's d and 0.7 for a metal's p."}, "notes": ["Our DFT code projects the states on free atoms' orbitals, made orthogonal by Löwdin's method, and our own script averages over energy, so counts and shares are approximate.", "A shell's centre is the mean energy of the middle 80% of its filled states, over all its element's atoms, and its marks are the means around their 10% and 90% points. Its count includes its share of the bonds, so a formally empty shell has one too.", "Energies are from the valence-band top, and states are counted down to −17 eV. A shell may have gaps between its marks, so its centre is a mean and needn't be a level. Weight in a distant band can pull a mark far out, and the centre too.", "The shares of the highest filled and the lowest empty state are means over any states that are degenerate with them. Those within 0.3 eV can differ, since a flatter band nearby can outweigh that state.", "The rest of the states lies in shells that aren't named, such as most elements' outer s, or in no orbital, as between the atoms.", "These states are calculated without spin–orbit coupling, which would split Bi 6p, Pb 6p and Po 6p, and could mix or swap the make-up of the band edges.", "The remaining notes are on the crystal's structure and ground state.", "Nearly all the compounds of Po from which the hull is built are copies of like elements' compounds, so a missing competing phase is likelier than usual.", "Without spin–orbit coupling, the gap in r²SCAN+rVV10 of a compound of Pb, Bi or Po can be far wider than the real one, as it is in PbTe and Bi₂Te₃.", "With spin–orbit coupling a gap in r²SCAN+rVV10 is usually too narrow, so it needn't be nearer the real one than the gap without."], "structure": {"cell": {"a": 4.241, "c": 92.279}, "sites": [["Pb", "6c", 0, 0, 0.0552], ["Pb", "6c", 0, 0, 0.2414], ["Pb", "6c", 0, 0, 0.3517], ["Bi", "6c", 0, 0, 0.4624], ["Po", "6c", 0, 0, 0.1837], ["S", "3a", 0, 0, 0], ["S", "6c", 0, 0, 0.1102], ["S", "6c", 0, 0, 0.2965], ["S", "6c", 0, 0, 0.4069]], "relaxed_in": "r²SCAN+rVV10", "starting_structure": "a guess, made by putting other elements into another crystal's structure, with its cell estimated from like compounds, by learned potentials and a fit to DFT's volumes"}, "values": {"filled_shells": {"Pb 6s": {"electrons_per_atom": 1.9, "centre_eV": -7.38, "lower_mark_eV": -9.7, "upper_mark_eV": -1.6}, "Pb 6p": {"electrons_per_atom": 1.5, "centre_eV": null, "lower_mark_eV": null, "upper_mark_eV": -1.7}, "Bi 6s": {"electrons_per_atom": 2.0, "centre_eV": -10.57, "lower_mark_eV": -13.6, "upper_mark_eV": -4.6}, "Bi 6p": {"electrons_per_atom": 2.5, "centre_eV": null, "lower_mark_eV": null, "upper_mark_eV": -1.2}, "Po 6p": {"electrons_per_atom": 4.2, "centre_eV": -2.2, "lower_mark_eV": -5.0, "upper_mark_eV": -0.7}, "S 3p": {"electrons_per_atom": 4.7, "centre_eV": -2.68, "lower_mark_eV": -5.6, "upper_mark_eV": -1.0}}, "shares_within_0.3_eV_of_the_valence_band_top_percent": {"S 3p": 52, "Pb 6s": 19, "Po 6p": 15, "Pb 6p": 5, "Bi 6p": 4, "Bi 6s": 3, "the rest": 3}, "shares_within_0.3_eV_of_the_conduction_band_bottom_percent": {"Pb 6p": 50, "Bi 6p": 16, "Po 6p": 6, "S 3p": 5, "Pb 6s": 1, "Bi 6s": 1, "the rest": 21}, "shares_of_the_highest_filled_state_percent": {"S 3p": 51, "Pb 6s": 19, "Po 6p": 18, "Bi 6s": 5, "Bi 6p": 4, "the rest": 3}, "shares_of_the_lowest_empty_state_percent": {"Pb 6p": 52, "Bi 6p": 20, "Po 6p": 4, "Bi 6s": 1, "the rest": 24}}, "ground_state": {"method": "r²SCAN+rVV10", "program": "our DFT code", "energy_above_hull_meV_per_atom": 2, "magnetic_order": "none"}, "notes_on_the_results": {"notes": ["Part of Pb 6p lies far down, among the s bands, which pull its lower mark down to −12.8 eV, and can pull its centre too, which comes out at −4.51 eV, so neither is given as a value.", "Part of Bi 6p lies far down, among the s bands, which pull its lower mark down to −9.5 eV, and can pull its centre too, which comes out at −3.48 eV, so neither is given as a value."]}, "run_times": {"this_property": ["Our DFT code, r²SCAN+rVV10 single point with density of states (17 atoms, 8×8×8 k-mesh, 15×15×15 k-mesh for the density of states): 1.7 min on 16 vCPUs (AMD EPYC)."]}}